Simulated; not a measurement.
{"formula": "SrYAl", "space_group": "Cmcm", "property": "orbital make-up of the electronic states", "method": {"name": "r²SCAN, with Löwdin's projections of the states", "program": "our DFT code", "known_error": "In our tests on 61 crystals, our DFT code and VASP agreed within 0.05 eV on a centre and 1 point on a share nine times in ten, but another choice of orbitals often changes a share by 10 to 60% of itself, and typically moves a centre by 0.1 eV, or by 0.3 for an early metal's d and 0.7 for a metal's p."}, "notes": ["Our DFT code projects the states on free atoms' orbitals, made orthogonal by Löwdin's method, and our own script averages over energy, so counts and shares are approximate.", "The remaining notes are on the crystal's structure and ground state.", "r²SCAN can give a metal moments that are too large, or that the real one lacks, and can choose the wrong order."], "caution": "The crystal's structure or ground state is in some doubt; see the notes after the results.", "values": {"filled_shells": null, "shares_at_the_fermi_level_percent": null}, "structure": {"cell": {"a": 4.415, "b": 23.007, "c": 4.21}, "sites": [["Sr", "4c", 0, 0.1823, 0.25], ["Y", "4c", 0, 0.4364, 0.25], ["Al", "4c", 0, 0.0354, 0.25]], "relaxed_in": "r²SCAN", "starting_structure": "a calculated one from the Alexandria database"}, "ground_state": {"method": "r²SCAN", "program": "our DFT code", "energy_above_hull_meV_per_atom": 74, "magnetic_order": "ferromagnetic", "kind_of_order_is_decided_in_this_method": false}, "notes_on_the_results": {"notes": ["A run for this analysis departs from the ground state's: a moment differs by 0.58 μB. So one of the two isn't converged, or they are in different states. For that reason its figures, which follow, don't count as the crystal's values. Filled states per atom, of the shells that this analysis covers, with their centre, and in brackets their mean energies around the 10% and the 90% mark: Y 4d, 2.0 electrons at −1.28 eV (−4.28 to −0.18); Al 3p, 2.6 electrons at −1.81 eV (−4.69 to −0.41). Energies are from the Fermi level, and states are counted down to −17 eV. A shell may have gaps between its marks, and a little weight in a distant band can pull either one far out. The d shell of Y is wide enough to take in part of its neighbours' states, so its count can be too high.", "A run for this analysis departs from the ground state's: a moment differs by 0.58 μB. So one of the two isn't converged, or they are in different states. For that reason its figures, which follow, don't count as the crystal's values. States at the Fermi level, per eV and per atom of each element: Sr 4d 0.835, Y 4d 0.706 and Al 3p 0.284. So the states there are 39% Sr 4d, 33% Y 4d, 13% Al 3p and 15% in other orbitals. The d shells of Sr and Y are wide enough to take in part of their neighbours' states, so their shares can be too high. All the states, of both spins, per eV and atom: 0.714 at the Fermi level. Below it they average 1.095 over 0.3 eV and 0.860 over 1.5 eV, and above it 0.862 and 1.028. Within 1.5 eV of the Fermi level, and averaged over about 0.1 eV, that density is highest (1.31) at +1.15 eV. It is lowest (0.54) at the lower end of that range.", "The remaining notes are on the crystal's structure and ground state.", "The magnetic order is undecided, since the lowest states are too close to rank with confidence."]}, "run_times": {"this_property": ["Our DFT code, r²SCAN single point with density of states, 8 runs (6 atoms, 3,600-point k-mesh for the density of states, spin-polarised): from 91 s (576 k-points) to 14 min (1,872 k-points) on 16 vCPUs (AMD EPYC), summing to 39 min.", "Of these, the runs added for the analysis of the shells (methods run: r²SCAN) used 4.6 vCPU-hours.", "Of these, the runs added for the analysis of the Fermi level (methods run: r²SCAN) used 5.7 vCPU-hours.", "A calculation may also rest on runs that weren't added for it."]}}